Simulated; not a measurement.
{"formula": "SrB12H12", "space_group": "P31c", "property": "Seebeck coefficient against doping and temperature", "of": {"carriers": "electrons"}, "method": {"name": "Boltzmann equation at a constant relaxation time, on HSE06's bands with spin–orbit coupling, as our own script fitted them to its levels and r²SCAN's", "program": "The DFT code and BoltzTraP2 26.3.1", "known_error": "In our only tests with gaps over 1 eV in r²SCAN, on three oxides and TiCoSb, whose gaps reach 2.2 eV, it fell short of all 14 measured coefficients, typically by a third."}, "notes": ["BoltzTraP2 interpolated the bands from 56 k-points that symmetry leaves distinct, and misses further points near the edges by about 4 meV.", "Each mass is that of one parabolic band with as many electrons and the same conductivity or Seebeck coefficient.", "The values without an axis are for grains of all orientations side by side.", "While one sign of carrier conducts, the coefficient depends on how the relaxation time changes with energy, and not on its length. The second set of values has scattering in proportion to the density of states, which in doped crystals missed measurements by more, nearly always falling short, and sometimes had the wrong sign.", "Doping only moves the Fermi level in the static crystal's bands, which is crude at 10²¹ per cm³. Phonon drag and polarons are left out, and whether the crystal can be so doped or so heated isn't calculated.", "The remaining notes are on the crystal's structure and ground state.", "The gap in r²SCAN is typically 20 to 30% too narrow, by our tests."], "caution": "Some of these results are doubtful; see the notes after them.", "values": {"net_doping_per_cm3": [1e+18, 1e+19, 1e+20, 1e+21], "seebeck_coefficient_microvolt_per_K": {"300 K": [-539, -348, -200, -114], "600 K": [-741, -543, -351, -185], "900 K": [-811, -613, -416, -228]}, "seebeck_coefficient_with_scattering_by_density_of_states_microvolt_per_K": {"300 K": [-430, -235, -62, 59], "600 K": [-590, -392, -198, -31], "900 K": [-674, -476, -279, -100]}, "seebeck_coefficient_by_axis_microvolt_per_K": {"a": {"300 K": [-545, -354, -208, -115], "600 K": [-747, -550, -358, -191], "900 K": [-820, -622, -425, -238]}, "c": {"300 K": [-528, -336, -186, -113], "600 K": [-726, -528, -337, -173], "900 K": [-789, -590, -394, -204]}}, "conductivity_over_relaxation_time_1e18_per_ohm_m_s": {"300 K": [0.019, 0.19, 1.4, 7.2], "600 K": [0.0074, 0.073, 0.7, 5.5], "900 K": [0.0052, 0.052, 0.51, 4.6]}, "conductivity_over_relaxation_time_by_axis_1e18_per_ohm_m_s": {"a": {"300 K": [0.019, 0.18, 1.4, 7.6], "600 K": [0.0076, 0.075, 0.72, 5.8], "900 K": [0.0055, 0.055, 0.55, 5.0]}, "c": {"300 K": [0.02, 0.19, 1.4, 6.4], "600 K": [0.007, 0.069, 0.66, 5.0], "900 K": [0.0045, 0.045, 0.44, 3.9]}}, "fermi_level_above_the_conduction_band_bottom_eV": {"300 K": [-0.09, -0.03, 0.04, 0.12], "600 K": [-0.3, -0.18, -0.06, 0.07], "900 K": [-0.53, -0.35, -0.17, 0.02]}, "conductivity_mass_in_electron_masses": {"300 K": [1.5, 1.5, 2.0, 3.9], "600 K": [3.8, 3.8, 4.0, 5.1], "900 K": [5.4, 5.4, 5.5, 6.1]}, "seebeck_mass_in_electron_masses": {"300 K": [1.4, 1.5, 2.1, 4.2], "600 K": [3.4, 3.4, 3.5, 4.2], "900 K": [3.9, 3.9, 3.9, 4.1]}, "highest_power_factor_over_relaxation_time_1e10_W_per_m_K2_s": {"300 K": 9.5, "600 K": 19, "900 K": 24}, "doping_at_that_power_factor_per_cm3": {"300 K": 9e+20, "600 K": 1e+21, "900 K": 1e+21}, "seebeck_coefficient_at_that_power_factor_microvolt_per_K": {"300 K": -121, "600 K": -185, "900 K": -228}, "gap_of_these_bands_eV": 7.12}, "structure": {"cell": {"a": 7.039, "c": 11.436}, "sites": [["Sr", "2b", "1/3", "2/3", -0.0002], ["B", "6c", 0.0724, 0.4723, 0.3441], ["B", "6c", 0.137, 0.7327, 0.4003], ["B", "6c", 0.1721, 0.5451, 0.4888], ["B", "6c", 0.2128, 0.7084, 0.2552], ["H", "6c", 0.0005, 0.7801, 0.9217], ["H", "6c", 0.0614, 0.4585, 0.573], ["H", "6c", 0.1119, 0.4466, 0.8207], ["H", "6c", 0.1266, 0.7392, 0.1727]], "relaxed_in": "r²SCAN", "starting_structure": "a calculated one from the Materials Project"}, "ground_state": {"method": "r²SCAN", "program": "dft", "energy_above_hull_meV_per_atom": 0, "magnetic_order": "none"}, "notes_on_the_results": {"notes": ["The bands are r²SCAN's, corrected by a fit to HSE06's own levels at 34 k-points. Near the edges the fit misses a point that is left out of it by about 4 meV, on average.", "The bands have a gap of 7.12 eV, against a gap of 6.39 eV in r²SCAN with spin–orbit coupling.", "Within 0.3 eV of their bottom, the conduction bands have minima at Γ (one valley), at M (3 valleys, 0.10 eV higher) and at L (3 valleys, in one spin–orbit branch, 0.15 eV higher). Near the valence band's top the fit misses one of HSE06's own levels by 69 meV. Valleys with a barrier of under 15 meV between them count as one. Where the coupling parts the spins, a valley that is named for a point may lie beside it.", "The highest power factor is sought among the dopings of 10¹⁷ to 10²¹ per cm³ that give the coefficient the carriers' own sign, and leave the Fermi level within 0.5 eV of the gap. At 600 and 900 K it is still rising at one of those limits."]}, "run_times": {"this_property": ["r²SCAN+SOC single point with band energies, 4 runs (50 atoms, 32 k-points): from 20 s (bands at 4 k-points) to 94 s (bands at 68 k-points) on 16 vCPUs (AMD EPYC), summing to 2.8 min.", "Gaussian-process model of a hybrid's correction to the bands, 3 runs: 1 to 2 s each on 4 vCPUs (Intel Xeon), summing to 5 s.", "HSE06+SOC single point with band energies, 2 runs (50 atoms, 12 k-points, light settings): 5.0 min (bands at 12 k-points) and 6.2 min (bands at 18 k-points) on 32 vCPUs (AMD EPYC).", "BoltzTraP2, band interpolation and Boltzmann transport (50 atoms, 60 bands, 56 irreducible k-points): 7 s on 4 vCPUs (AMD EPYC).", "BoltzTraP2, band interpolation and search for valleys (50 atoms, 60 bands, 56 irreducible k-points): 4 s on 4 vCPUs (Intel Xeon).", "Together these used 6.8 vCPU-hours."]}}